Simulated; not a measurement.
{"material": "amorphous B₃₉H₃₅N₂₆ at 1.960 g/cm³", "nominal_atomic_percent": {"B": 39.0, "H": 35.0, "N": 26.0}, "how_its_cells_were_made": "Learned potentials (NEPs) cooled 6 melts of about 133 atoms (starting temperature 3400 to 3900 K) at 7.4 to 31 K/ps, at the stated density. Of several coolings of each, the amorphous one of lowest energy was annealed by the learned potential PET-MAD. The amorphous ones were 6 from NEP89. VASP, in r²SCAN+rVV10 without spin, then relaxed each glass's atoms at 0 K. Springs hindered gas molecules from forming while it was hot. The density is an input. So fast a quench leaves far more dangling bonds than a real film has, and the composition may really crystallise or unmix.", "cells": 6, "density": {"method": "It's an input.", "g_per_cm3": 1.96}, "pressure": {"method": "The static pressure at that density, in r²SCAN+rVV10 by our DFT code.", "known_error": "It was within 1.5 GPa of VASP's in 19 films. It depends on the quench, and isn't a prediction of a deposited film's stress.", "gpa": 6.2}, "thermal_conductivity": {"method": "Calculated by the harmonic theory of Allen and Feldman, in r²SCAN+rVV10 without spin, by our plane-wave PAW DFT code. That relaxed each cell's atoms again at its volume, to 0.003 eV/Å, and found its force constants by perturbation theory, at 500 eV and the k-point (¼, ¼, ¼). They were interpolated to 4×4×4 wavevectors, with the long-ranged forces of the Born charges. A mode's diffusivity sums its couplings to the others by the heat flux, and we gave that sum's delta function a Gaussian's standard deviation of 2.2 to 2.3 meV, which is four spacings of the lower half of the modes. The modes have Bose–Einstein statistics, and the structure is frozen at every temperature. Anharmonicity, the long free paths of sound waves, any electrons' heat and a film's interfaces are left out.", "known_error": "It failed its check, and can read far too low. For 17 films of silicon nitride, silicon and carbon at room temperature, it gave a median 0.7 of the measured value, and 0.4 to 1.0 for eight in ten. It told them apart no better than one constant does. Hydrogenated silicon came out at a third of the measured value, and a bulk diamond-like carbon at under a tenth. Three carbon films read 0.8 to 1.5 at room temperature, and 0.4 to 0.9 at 100 K.", "numerical_tests": "In tests on ten networks' cells, more k-points moved the value at 300 K by 1% or less, and the Born charges' forces by up to 3%. Twice the atoms raised silicon's by 11%. VASP's force constants, with our own sum, agreed within about 1% in one cell.", "cautions": ["Some of these results are doubtful; see the notes after them."], "at_300_k_w_per_m_k": 1.05, "its_standard_error_over_the_cells": 0.02, "by_cell_at_300_k_w_per_m_k": {"1": 1.01, "2": 1.09, "3": 1.01, "4": 1.05, "5": 1.12, "6": 1.03}, "thermal_diffusivity_at_300_k_mm2_per_s": 0.504, "by_temperature_w_per_m_k": {"100 K": 0.369, "150 K": 0.58, "200 K": 0.764, "250 K": 0.92, "300 K": 1.05, "400 K": 1.25, "500 K": 1.38, "600 K": 1.48}, "notes_on_the_results": {"cautions": ["In every cell, halving or doubling the Gaussian changes the value at 100 K by 10 to 15%."]}}, "minimum_thermal_conductivity": {"method": "Cahill and Pohl's formula, for comparison, with the speeds of sound from Voigt's averages of VASP's r²SCAN+rVV10 elastic constants. For those a learned potential proposed how the ions follow a strain.", "known_error": "For 17 films, the value at 300 K was a median 0.75 of the measured one, and 0.55 to 1.5 for eight in ten. It told them apart no better than one constant does.", "longitudinal_and_transverse_speeds_km_per_s": [9.73, 5.46], "at_300_k_w_per_m_k": 1.9, "at_high_temperature_w_per_m_k": 3.2}, "thermodynamics": {"method": "Our harmonic sums over the same r²SCAN+rVV10 modes of our DFT code, at constant volume.", "known_error": "They weren't checked against measurements. They leave out anharmonicity, expansion, the glass transition and the configurational entropy.", "heat_capacity_j_per_g_k": {"100 K": 0.216, "150 K": 0.411, "200 K": 0.626, "250 K": 0.849, "300 K": 1.06, "400 K": 1.44, "500 K": 1.74, "600 K": 1.96}, "vibrational_entropy_at_300_k_j_per_k_and_mole_of_atoms": 5.89, "zero_point_energy_mev_per_atom": 196.0}, "vibrations": {"method": "Our sums over the same harmonic r²SCAN+rVV10 modes and Allen–Feldman diffusivities of our DFT code, with the cells pooled. A participation ratio is 1 where all atoms share a mode's energy equally.", "known_error": "They weren't checked against measurements. In four cells of various glasses, VASP's wavenumbers agreed within about 5 cm⁻¹ (root mean square). So small a cell describes the lowest band poorly, and overstates a localised mode's participation ratio.", "columns": ["per cent of the modes", "their mean diffusivity in mm²/s", "per cent of the conductivity at 300 K", "their mean participation ratio at Γ", "per cent of the infrared intensity at Γ, by the Born charges of every cell"], "by_wavenumber_per_cm": {"0 to 200": [5.0, 1.063, 29.2, 0.31, 0.5], "200 to 400": [10.6, 0.626, 31.9, 0.32, 1.5], "400 to 600": [12.8, 0.446, 20.5, 0.35, 2.9], "600 to 800": [14.7, 0.309, 11.1, 0.31, 6.0], "800 to 1000": [15.2, 0.207, 4.6, 0.27, 8.7], "1000 to 1200": [14.6, 0.146, 1.8, 0.21, 17.0], "1200 to 1400": [10.2, 0.153, 0.7, 0.17, 27.1], "1400 to 1600": [4.8, 0.143, 0.2, 0.09, 16.6], "1600 to 1800": [0.4, 0.008, 0.0, 0.02, 0.3], "1800 to 2000": [0.3, 0.003, 0.0, 0.01, 0.5], "2000 to 2200": [0.5, 0.006, 0.0, 0.01, 0.8], "2200 to 2400": [0.5, 0.003, 0.0, 0.01, 1.7], "2400 to 2600": [2.2, 0.006, 0.0, 0.01, 5.1], "2600 to 2800": [2.5, 0.003, 0.0, 0.01, 2.8], "2800 to 3000": [0.8, 0.001, 0.0, 0.01, 0.6], "3000 to 3200": [0.4, 0.005, 0.0, 0.01, 2.0], "3200 to 3400": [1.7, 0.002, 0.0, 0.01, 3.2], "3400 to 3600": [2.5, 0.001, 0.0, 0.01, 2.5], "3600 to 3800": [0.2, 0.0, 0.0, 0.01, 0.2]}}, "dielectric_response": {"method": "Perturbation theory in r²SCAN+rVV10 by our DFT code, on a shifted 2×2×2 mesh, with the ions' part from the harmonic modes at Γ. One soft mode can dominate that part in a cell, so these are medians over every cell.", "known_error": "These weren't checked against measurements, and defect levels in a quenched cell's gap can inflate them. In 16 cells the electronic constant was a median 7% above that of a method in VASP, and the static one 11%.", "electronic_dielectric_constant": 4.12, "static_dielectric_constant": 6.39, "mean_born_charges_e": {"B": 1.25, "H": -0.02, "N": -1.85}}, "run_times": ["r²SCAN+rVV10 relaxation, perturbation theory with a field and Allen–Feldman sums in our DFT code, 6 runs (132 to 134 atoms): 578 to 684 s each on 16 vCPUs (AMD EPYC)."]}